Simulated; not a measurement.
{"formula": "Mg2PdAgAu4", "space_group": "P4/mmm", "property": "Bader charges", "method": {"name": "r²SCAN, with Bader's analysis of the density", "program": "our DFT code", "known_error": "In our tests on over 100 crystals, our DFT code's and VASP's mean charges of an element differed by 0.01 e in the median, and by about 0.3 e at most, in perchlorates, where our DFT code's match a calculation with all the electrons."}, "notes": ["A Bader charge is not an oxidation state: in a salt it's usually smaller, and in an alloy it also counts how the atoms share the space.", "Our own script averages the atoms' charges, and gives any maximum of the density on a bond between two like atoms of a non-metal or metalloid to those atoms.", "Electrons between the atoms, as in an electride, count as an atom's unless the density has a maximum there.", "The values leave out spin–orbit coupling."], "caution": "The crystal's structure or ground state is in some doubt; see the notes after the results.", "structure": {"cell": {"a": 4.077, "c": 8.127}, "sites": [["Mg", "1a", 0, 0, 0], ["Mg", "1d", 0.5, 0.5, 0.5], ["Pd", "1b", 0, 0, 0.5], ["Ag", "1c", 0.5, 0.5, 0], ["Au", "4i", 0, 0.5, 0.2525]], "relaxed_in": "r²SCAN", "starting_structure": "a calculated one from the Open Quantum Materials Database"}, "values": {"mean_charges_e": {"Mg": 1.64, "Pd": -0.38, "Ag": -0.15, "Au": -0.68}, "mean_basin_volumes_Å3": {"Mg": 5.6, "Pd": 18.4, "Ag": 18.1, "Au": 21.8}}, "ground_state": {"method": "r²SCAN", "program": "our DFT code", "energy_above_hull_meV_per_atom": 26, "magnetic_order": "none"}, "notes_on_the_results": {"notes": ["The remaining notes are on the crystal's structure and ground state.", "The crystal's relaxation moved far from the starting structure."]}, "run_times": {"this_property": ["Our DFT code, r²SCAN single point with Bader charges (8 atoms, 648 k-points): 21 s on 4 vCPUs (AMD EPYC)."]}}